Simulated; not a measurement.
{"formula": "ZnBe2Se3", "space_group": "Cc", "property": "point defect", "of": {"defect": "Zn on Be's site", "site": ["Be", "4a", 0.002, 0.2543, 0.502]}, "method": {"name": "r²SCAN supercell at one k-point, searched from several starting structures in PBEsol, corrected for its size, and set against HSE06's band edges", "program": "VASP 6.6.1, with our DFT code for the band edges and the permittivity, and pydefect 0.10.1 for the correction", "known_error": "This sort of defect wasn't checked systematically, but donors' levels deeper than 0.1 eV were 0.4 eV from measured ones on average, and anion vacancies' 0.6 eV; formation energies were 0.5 eV off for Schottky and Frenkel pairs, nearly all in halides, and a like calculation of neutral oxygen vacancies was 0.8 eV off."}, "notes": ["An electron that might trap itself beside it wasn't sought. Only the nearest neighbours are listed, so longer bonds may be left out. HSE06 often makes so wide a gap too narrow, by a few tenths of an eV or, in the widest, by over 2 eV, so levels may lie further from one edge or both than is given, and one just inside the true gap may be missed. The edges' error also passes into the formation energies of charged states, and of those with a shallow or localised carrier.", "The remaining notes are on the crystal's structure and ground state.", "The gap in r²SCAN is typically 20 to 30% too narrow, by our tests."], "caution": "Some of these results are doubtful; see the notes after them.", "structure": {"cell": {"a": 6.517, "b": 11.322, "c": 6.505, "beta": 109.1}, "sites": [["Zn", "4a", 0, 0.0863, 0], ["Be", "4a", -0.0002, 0.4167, 0.0014], ["Be", "4a", 0.002, 0.2543, 0.502], ["Se", "4a", 0.1047, 0.4183, 0.3682], ["Se", "4a", 0.1349, 0.2621, 0.8701], ["Se", "4a", 0.1394, 0.0951, 0.3934]], "relaxed_in": "r²SCAN", "starting_structure": "a calculated one from the Alexandria database"}, "values": {"host_band_gap_eV": 3.53, "stable_charges": [0], "transition_levels": [], "formation_energy_with_fermi_level_at_valence_band_top_eV": {"0": 0.11, "-2": 7.91}, "formation_energy_with_fermi_level_in_mid_gap_eV": 0.11, "growth_for_these_energies": {"favours_the_defect": "most", "chemical_potentials_from_elements_at_0_K_eV": {"Zn": 0.0, "Be": -0.18}, "in_equilibrium_with": ["the phases into which the crystal would decompose, in its place", "solid BeSe from the Materials Project", "solid ZnSe from the Materials Project"]}}, "ground_state": {"method": "r²SCAN", "program": "our DFT code", "energy_above_hull_meV_per_atom": 14, "magnetic_order": "none"}, "notes_on_the_results": {"notes": ["Charges from +2 to −2 were calculated, in a supercell of 48 atoms whose images lie 9.9 Å apart. There, at one mean-value k-point, away from Γ, VASP relaxed 18 defect structures with PBEsol, and then, with r²SCAN, the best at each charge that the defect held. A relaxation stops, often at its first step in the second functional, once it is predicted to gain under 4 meV more in the first or 8 meV in the second, and that gain is counted. One that runs out of steps may have up to 50 meV left. The size correction (after Kumagai and Oba) uses a static permittivity of 8.2 to 8.3 by axis. Of two sites it is on the one that is lowest at a charge of 0, by 0.04 eV in PBEsol. Its other charges were started only there, and on another site its levels may differ.", "Aligned by the mean electrostatic potential, HSE06's valence-band top lies 0.33 eV below r²SCAN's, and its conduction-band bottom 0.08 eV above r²SCAN's, whose gap is 3.12 eV with the supercell's settings. Unless it is said below, a deep level stays put while those edges move, so its depth changes by that edge's shift.", "The defect is neutral at every Fermi level, with no level in the gap. No negative state was found to be stable in the gap (though the crossing (0/−2) lies only 0.37 eV inside the conduction band).", "At a charge of 0, it has 4 Se at 2.39 to 2.43 Å, where Be had 4 Se at 2.23 to 2.27 Å.", "At a charge of −2 it or the atoms near it can rearrange, but the best such structure that was found misses being stable by 0.73 eV where it comes nearest: it has 4 Se at 2.37 to 2.46 Å, where Be had 4 Se at 2.23 to 2.27 Å, and one Zn atom has moved 1.1 Å away from the defect's site.", "These energies put the crystal 14 meV per atom above its competing phases of other formulas, which is within the functional's error, so it is taken as level with them, which narrows the chemical potentials' range or fixes them.", "At a charge of −2 at least one starting structure didn't settle, or rearranged the whole cell, and is left out."]}, "run_times": {"this_property": ["Our DFT code, r²SCAN single point (12 atoms, 36 k-points): 9 s on 4 vCPUs (Intel Xeon 6975P-C).", "Our DFT code, HSE06 single point with band energies (12 atoms, 3×3×3 k-mesh, bands at 3 k-points): 64 s on 16 vCPUs (Intel Xeon Platinum 8488C).", "Our DFT code, r²SCAN single point with band energies (12 atoms, 100 k-points, bands at 4 k-points): 15 s on 4 vCPUs (AMD EPYC 9R14).", "Our DFT code, r²SCAN DFPT Γ-point phonons, permittivity and Born charges with their ground state (12 atoms, 36 k-points, further k-points of its own for the field's response): 31 s on 16 vCPUs (AMD EPYC).", "pydefect, finite-size charge corrections, 14 runs: 2 to 4 s each on 4 vCPUs, summing to 31 s.", "Its runs, timed or not, include those on the perfect crystal, and any on an element, but not those behind its hull of competing phases."]}}